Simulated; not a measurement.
{"formula": "Ag2Mn2AlS6", "space_group": "C2/m", "property": "plasma frequency and Fermi velocity", "method": {"name": "r²SCAN", "program": "The DFT code and BoltzTraP2 26.3.1", "known_error": "In our tests on 28 metals, its plasma frequencies missed the measured ones by 13% in the median and were mostly too high, most of all in the magnets Fe and FeSn, at 1.7 and 2.6 times the measured."}, "notes": ["BoltzTraP2 interpolated the bands from 6311 irreducible k-points. The sums over the Fermi surface are at 300 K, without spin–orbit coupling. The plasma frequency is Drude's, unscreened. All electrons are taken to have one mean free path λ, which isn't calculated. Correlations that make electrons heavier are left out.", "These are the figures of the magnetic order that is given, and can change much with that order.", "The remaining notes are on the crystal's structure and ground state.", "Without a U, r²SCAN can turn an insulating sulfide or selenide with moments into a metal, as r²SCAN did GaV₄S₈ in our tests, though most such metals had no gap in HSE06 either.", "r²SCAN can give a metal moments that are too large, or that the real one lacks, and can choose the wrong order."], "caution": "Some of these results are doubtful; see the notes after them.", "values": {"plasma_frequency_eV": 1.49, "rms_fermi_velocity_1e5_m_per_s": 2.94, "resistivity_times_mean_free_path_1e-16_ohm_m2": 74.7, "lowest_plasma_frequency_eV": 1.17, "highest_plasma_frequency_eV": 1.96, "resistivity_times_mean_free_path_along_best_axis_1e-16_ohm_m2": 48.9, "resistivity_times_mean_free_path_along_worst_axis_1e-16_ohm_m2": 103, "spin_polarisation_of_current_percent": 100}, "structure": {"cell": {"a": 6.091, "b": 10.4, "c": 7.816, "beta": 124.75}, "sites": [["Ag", "4g", 0, 0.3437, 0], ["Mn", "4h", 0, 0.3333, 0.5], ["Al", "2c", 0, 0, 0.5], ["S", "4i", 0.4818, 0, 0.7041], ["S", "8j", 0.0037, 0.168, 0.2898]], "relaxed_in": "r²SCAN", "starting_structure": "a calculated one from the Alexandria database"}, "ground_state": {"method": "r²SCAN", "program": "dft", "energy_above_hull_meV_per_atom": 46, "magnetic_order": "ferromagnetic"}, "notes_on_the_results": {"notes": ["The plasma frequency is 1.96 eV at 17° from a, 1.20 along b and 1.17 at 17° from the normal to the ab plane, with a root mean square of 1.49.", "The resistivity times λ is 48.9 × 10⁻¹⁶ Ω m² at 13° from a, 100 along b and 103 at 13° from the normal to the ab plane, with a harmonic mean of 74.7.", "The mean plasma frequency is 1.49 eV for the majority spin and 0.00 eV for the minority spin, which add in squares. In these sums the two spins have 0.18 and 0.00 states per eV and atom. With one relaxation time, the current's spin polarisation is 100%, in favour of the majority spin.", "In this method it has few carriers, whose number rests on a slight overlap of the bands, so these figures are only rough.", "The remaining notes are on the crystal's structure and ground state.", "The crystal's relaxation moved far from the starting structure."]}, "run_times": {"this_property": ["r²SCAN single point with band energies, 25 runs (11 atoms, 8×8×8 k-mesh, spin-polarised): from 25 s (bands at 112 k-points) to 66 s (bands at 525 k-points) on 16 vCPUs, summing to 19 min.", "BoltzTraP2, band interpolation and Boltzmann transport, 4 runs (11 atoms, 5 bands): from 4 s (112 irreducible k-points) to 24 s (2,209 irreducible k-points) on 4 vCPUs (AMD EPYC), summing to 38 s.", "BoltzTraP2, band interpolation and Boltzmann transport (11 atoms, 5 bands, 6,311 irreducible k-points): 96 s on 32 vCPUs (Intel Xeon).", "Together these used 5.9 vCPU-hours."]}}